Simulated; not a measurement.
{"formula": "NdFeO3", "space_group": "Pnma", "property": "each d shell's own U and V, and the gap and moments with them", "method": {"name": "linear response for U and V in r²SCAN, starting from the crystal as relaxed in r²SCAN+U (U = 2.5 eV on Fe)", "program": "dft", "settings": {"element": "Fe"}, "run_in": "r²SCAN+U+V", "as_run": ["The DFT code calculated U and V by linear response in r²SCAN, from small finite shifts of the levels, in the ground state's magnetic order and with no atom moved, and repeated that until they were self-consistent."], "by_quantity": ["band gap, spin moment of Fe: r²SCAN with its own U and V"], "in_general": "U, the repulsion within a d shell, and V, that with the ligands' p shells, come from their occupations' response to shifted levels, self-consistently in r²SCAN, on the ground state's structure and magnetic order. A U belongs to its functional and orbitals, here the 2+ ions'. Gaps missed measured ones by 0.4 eV on average in chlorides, bromides and chalcogenides, and 1 in oxides. MnF₂'s is over 3 eV too narrow. The DFT code calculates the states, their responses and each U and V. Our own scripts take means, gaps and orbitals' shares from its outputs, and the middle of any V that it gives only as a range.", "caveats": ["U and V are calculated, but the orbitals on which they act were chosen here partly for giving gaps nearer to some measured ones, perhaps including this crystal's.", "Our PAW files hold the 4f electrons of Nd in the core, as those of a trivalent ion, so its 4f moments and levels are left out unless a method treats that shell by name."]}, "notes": ["The DFT code calculated U and V by linear response in r²SCAN, from small finite shifts of the levels, in the ground state's magnetic order and with no atom moved, and repeated that until they were self-consistent."], "structure": {"cell": {"a": 5.62, "b": 7.786, "c": 5.458}, "sites": [["Nd", "4c", 0.0526, 0.25, 0.4872], ["Fe", "4a", 0, 0, 0], ["O", "4c", 0.4758, 0.25, 0.5879], ["O", "8d", 0.2065, 0.5468, 0.7064]], "relaxed_in": "r²SCAN+U (U = 2.5 eV on Fe)", "starting_structure": "a measured one from the Crystallography Open Database"}, "values": {"mean_U_by_linear_response_in_r²SCAN_in_eV": 5.5, "mean_V_to_the_ligands_by_linear_response_in_r²SCAN_in_eV": 0.88, "band_gap_by_r²SCAN+U+V_in_eV": 3.89, "band_gap_by_r²SCAN+U_with_its_own_U_and_no_V_in_eV": 3.72, "largest_moment_of_an_atom_by_r²SCAN+U+V_in_μB": 4.01}, "notes_on_the_results": {"notes": ["U: Fe 5.50 eV. V: Fe–O 0.88 eV at 2.01 to 2.03 Å.", "Raising the d levels of one Fe atom drives electrons out of its shell at 0.157 per eV with the potential held, and at 0.0877 once the other electrons have responded. U is roughly the difference of those two rates' reciprocals.", "Occupations of the natural d orbitals, out of 1: Fe, 5.69 electrons, majority 1.00 × 5 and minority 0.25 × 2, 0.07 × 3.", "Band gap: U and V give 3.89 eV, the same U alone gives 3.72 eV, and plain r²SCAN gives 1.71 eV.", "Moments within atomic spheres, with U and V, with the same U alone and with neither, in turn: Fe 4.01, 4.06 and 3.81 μB.", "Within 0.3 eV of the k-mesh's band edges, the valence band is 85% O p and 10% Fe d, and the conduction band 84% Fe d and 6% O p. Here d is counted on the 2+ ions' orbitals. So large a U sinks the filled d levels too far: the top came out mostly O p even in oxides whose real top is a 3d shell's, such as LiCoO₂, so this can't show whether the real top is d or p."]}, "run_times": {"this_calculation": ["r²SCAN+U+V self-consistent Hubbard parameters by finite-difference linear response in the cell and a supercell, with ground states and bands (160 atoms, 2 k-points, spin-polarised): 43 min on 60 vCPUs (AMD EPYC)."]}}